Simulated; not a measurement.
{"formula": "FeHfTaO6", "space_group": "P4_2nm", "property": "band gap", "method": {"name": "HSE06, without phonons or spin–orbit coupling, but for the values that name the coupling", "program": "dft", "known_error": "In our tests on 44 magnetic insulators of 3d metals, HSE06 missed the measured gap, mostly an edge of absorption, by 0.7 eV on average, and was usually too wide."}, "notes": ["Whether the gap is direct is judged in the zone of the magnetic cell, which is twice as large as the crystal's primitive cell and folds its bands.", "Excitations within a partly filled d shell can absorb light far below this gap.", "That is with the moments along c, and is only an estimate, since a magnet's band edges may be other states in the two methods.", "The remaining notes are on the crystal's structure and ground state.", "r²SCAN+U can choose the wrong magnetic order, or give one to a crystal that really has none."], "structure": {"cell": {"a": 4.739, "c": 9.316}, "sites": [["Fe", "2a", 0, 0, 0], ["Hf", "2a", 0, 0, 0.3317], ["Ta", "2a", 0, 0, 0.6661], ["O", "4c", 0.1908, 0.1908, 0.8303], ["O", "4c", 0.1962, 0.1962, 0.5076], ["O", "4c", 0.2021, 0.2021, 0.1643]], "relaxed_in": "r²SCAN+U (U = 2.5 eV on Fe)", "starting_structure": "a calculated one from the Alexandria database"}, "values": {"band_gap_eV": 3.63, "gap_type": "indirect", "least_direct_gap_eV": 3.68, "band_gap_with_spin_orbit_eV": 3.62, "sizes_of_the_largest_moments_within_atomic_spheres_μB": {"Fe": 4.1}}, "ground_state": {"method": "r²SCAN+U", "program": "dft", "energy_above_hull_meV_per_atom": 32, "band_gap_eV": 2.59, "band_gap_with_spin_orbit_eV": 2.57, "magnetic_order": "antiferromagnetic"}, "notes_on_the_results": {"notes": ["The gap with spin–orbit coupling is HSE06's, less the 0.01 eV that the coupling takes from the gap in r²SCAN+U on this structure."]}, "run_times": {"this_property": ["HSE06 single point with band energies (36 atoms, 45 k-points, bands at 7 k-points, spin-polarised): 3.6 min on 32 vCPUs (AMD EPYC)."]}}